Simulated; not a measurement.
{"material": "amorphous Ca₀.₆Be₀.₄O₁ on GaN", "family": "amorphous insulators on GaN and silicon carbide", "design": {"channel": "GaN", "host": "Ca", "guest": "Be", "share": 0.4, "nitrogen": 0}, "what": "one periodic stack of amorphous Ca₀.₆Be₀.₄O₁ and GaN(0001), with two interfaces", "formula": "Be26Ca39Ga120H18N120O74", "method": "Quenched from the melt with the learned potential PET-MAD, and partly relaxed in r²SCAN with the channel's inner planes held. The barriers use this stack's line-up, HSE06 edges for the channel, and dielectric-dependent PBE0 edges for the vibrating glass. The channel is two mirrored halves, whose backs are capped with hydrogen and face each other across a gap.", "check_against_measurements": {"summary": "Barriers for holes were compared with 18 photoemission values from three groups, mostly of simple oxides on GaN. A change of insulator within one group's values was 0.63 eV off, against 1.03 eV for predicting no change, but among the metal oxides alone it was hardly better than predicting no change. Barriers for electrons failed the same check (1.6 eV off, no better than no change), and oxynitrides, the interface's own dipole and the other properties are unchecked.", "properties": {"barrier for holes": {"bar": "missed, with an error in a change of 0.63 eV, where 0.5 was allowed and predicting no change gives 1.03", "least_change_taken_as_resolved": "0.65 eV"}}, "failed": {"barrier for electrons": "an error in a change of 1.63 eV, against a bar of 0.50 and 1.60 for predicting no change"}}, "known_limit": "Against 12 measured cases on GaN and SiC, ten of this method's conduction edges were within about 0.8 eV, as often high as low. MgO's was about 3 eV too low, and that of an oxide of Al and Ti 1.5 eV too high. So a change in the barrier for electrons between insulators was no better than predicting none.", "caveats": ["By our own rule, a cell is partly crystallised if its cations' strongest Bragg peak is over half a perfect crystal's. Glassy ones have 0.15 to 0.4 of it, and some lie between.", "The hybrid's gaps of these glasses can miss those of real films by about 2 eV either way. Silica's is 9.9 eV against a measured 8.9 (Afanas'ev and Stesmans, 2000), and MgO's barriers on GaN are 2.3 eV for holes and 0.1 for electrons, against a measured 1.2 and 2.8 (Supardan and colleagues, 2019)."], "quench_ps": 13.8, "partly_crystallised": false, "strongest_bragg_peak_of_the_cations": 0.209, "barriers_ev": {"electrons": 0.785, "holes": 1.817}, "r2scan_gap_at_one_k_point_ev": 2.384, "largest_force_left_ev_angstrom": 0.112, "structure_from_learned_potential": {"lattice_angstrom": [[9.567, 5.524, 0.0], [-9.567, 5.524, 0.0], [0.0, 0.0, 48.248]], "sites_fractional": [["Ga", 0.9953, 0.4916, 0.5823], ["Ga", 0.1596, 0.8317, 0.5818], ["Ga", 0.9968, 0.005, 0.5826], ["Ga", 0.1794, 0.3388, 0.5816], ["Ga", 0.3288, 0.6778, 0.5827], ["Ga", 0.3341, 0.1674, 0.5797], ["Ga", 0.5015, 0.5012, 0.5797], ["Ga", 0.6594, 0.8255, 0.581], ["Ga", 0.5009, 0.0028, 0.5732], ["Ga", 0.6654, 0.3362, 0.5856], ["Ga", 0.8273, 0.6688, 0.5828], ["Ga", 0.8287, 0.1628, 0.5834], ["N", 0.1583, 0.6642, 0.5685], ["N", 0.3296, 0.9965, 0.5678], ["N", 0.1669, 0.167, 0.5676], ["N", 0.3374, 0.5127, 0.5684], ["N", 0.4976, 0.8346, 0.5672], ["N", 0.5027, 0.3334, 0.5677], ["N", 0.6661, 0.6653, 0.5664], ["N", 0.8257, 0.9968, 0.5687], ["N", 0.667, 0.1718, 0.5684], ["N", 0.8308, 0.5009, 0.5698], ["N", 0.9959, 0.8358, 0.5691], ["N", 0.0025, 0.3279, 0.5693], ["Ga", 0.1652, 0.6657, 0.5281], ["Ga", 0.3308, 0.9993, 0.5267], ["Ga", 0.1659, 0.1666, 0.5276], ["Ga", 0.3338, 0.5018, 0.5279], ["Ga", 0.4998, 0.8311, 0.5267], ["Ga", 0.5018, 0.3337, 0.5278], ["Ga", 0.6673, 0.6663, 0.527], ["Ga", 0.8325, 0.9999, 0.5283], ["Ga", 0.6697, 0.1705, 0.5274], ["Ga", 0.8327, 0.5004, 0.529], ["Ga", 0.9985, 0.8334, 0.5284], ["Ga", 0.0007, 0.3326, 0.5285], ["N", 0.0, 0.5, 0.5144], ["N", 0.1667, 0.8333, 0.5144], ["N", 0.0, 0.0, 0.5144], ["N", 0.1667, 0.3333, 0.5144], ["N", 0.3333, 0.6667, 0.5144], ["N", 0.3333, 0.1667, 0.5144], ["N", 0.5, 0.5, 0.5144], ["N", 0.6667, 0.8333, 0.5144], ["N", 0.5, 0.0, 0.5144], ["N", 0.6667, 0.3333, 0.5144], ["N", 0.8333, 0.6667, 0.5144], ["N", 0.8333, 0.1667, 0.5144], ["Ga", 0.0, 0.5, 0.4739], ["Ga", 0.1667, 0.8333, 0.4739], ["Ga", 0.0, 0.0, 0.4739], ["Ga", 0.1667, 0.3333, 0.4739], ["Ga", 0.3333, 0.6667, 0.4739], ["Ga", 0.3333, 0.1667, 0.4739], ["Ga", 0.5, 0.5, 0.4739], ["Ga", 0.6667, 0.8333, 0.4739], ["Ga", 0.5, 0.0, 0.4739], ["Ga", 0.6667, 0.3333, 0.4739], ["Ga", 0.8333, 0.6667, 0.4739], ["Ga", 0.8333, 0.1667, 0.4739], ["N", 0.1667, 0.6667, 0.4606], ["N", 0.3333, 1.0, 0.4606], ["N", 0.1667, 0.1667, 0.4606], ["N", 0.3333, 0.5, 0.4606], ["N", 0.5, 0.8333, 0.4606], ["N", 0.5, 0.3333, 0.4606], ["N", 0.6667, 0.6667, 0.4606], ["N", 0.8333, 1.0, 0.4606], ["N", 0.6667, 0.1667, 0.4606], ["N", 0.8333, 0.5, 0.4606], ["N", 0.0, 0.8333, 0.4606], ["N", 1.0, 0.3333, 0.4606], ["Ga", 0.1667, 0.6667, 0.42], ["Ga", 0.3333, 1.0, 0.42], ["Ga", 0.1667, 0.1667, 0.42], ["Ga", 0.3333, 0.5, 0.42], ["Ga", 0.5, 0.8333, 0.42], ["Ga", 0.5, 0.3333, 0.42], ["Ga", 0.6667, 0.6667, 0.42], ["Ga", 0.8333, 1.0, 0.42], ["Ga", 0.6667, 0.1667, 0.42], ["Ga", 0.8333, 0.5, 0.42], ["Ga", 0.0, 0.8333, 0.42], ["Ga", 1.0, 0.3333, 0.42], ["N", 0.0, 0.5, 0.4068], ["N", 0.1667, 0.8333, 0.4068], ["N", 0.0, 0.0, 0.4068], ["N", 0.1667, 0.3333, 0.4068], ["N", 0.3333, 0.6667, 0.4068], ["N", 0.3333, 0.1667, 0.4068], ["N", 0.5, 0.5, 0.4068], ["N", 0.6667, 0.8333, 0.4068], ["N", 0.5, 0.0, 0.4068], ["N", 0.6667, 0.3333, 0.4068], ["N", 0.8333, 0.6667, 0.4068], ["N", 0.8333, 0.1667, 0.4068], ["Ga", 0.0, 0.5, 0.3662], ["Ga", 0.1667, 0.8333, 0.3662], ["Ga", 0.0, 0.0, 0.3662], ["Ga", 0.1667, 0.3333, 0.3662], ["Ga", 0.3333, 0.6667, 0.3662], ["Ga", 0.3333, 0.1667, 0.3662], ["Ga", 0.5, 0.5, 0.3662], ["Ga", 0.6667, 0.8333, 0.3662], ["Ga", 0.5, 0.0, 0.3662], ["Ga", 0.6667, 0.3333, 0.3662], ["Ga", 0.8333, 0.6667, 0.3662], ["Ga", 0.8333, 0.1667, 0.3662], ["N", 0.1667, 0.6667, 0.3529], ["N", 0.3333, 1.0, 0.3529], ["N", 0.1667, 0.1667, 0.3529], ["N", 0.3333, 0.5, 0.3529], ["N", 0.5, 0.8333, 0.3529], ["N", 0.5, 0.3333, 0.3529], ["N", 0.6667, 0.6667, 0.3529], ["N", 0.8333, 1.0, 0.3529], ["N", 0.6667, 0.1667, 0.3529], ["N", 0.8333, 0.5, 0.3529], ["N", 0.0, 0.8333, 0.3529], ["N", 1.0, 0.3333, 0.3529], ["H", 0.3333, 1.0, 0.3318], ["H", 0.1667, 0.1667, 0.3318], ["H", 0.3333, 0.5, 0.3318], ["H", 0.5, 0.8333, 0.3318], ["H", 0.6667, 0.6667, 0.3318], ["H", 0.6667, 0.1667, 0.3318], ["H", 0.8333, 0.5, 0.3318], ["H", 0.0, 0.8333, 0.3318], ["H", 1.0, 0.3333, 0.3318], ["Ga", 0.0026, 0.4973, 0.003], ["Ga", 0.1756, 0.8463, 0.9997], ["Ga", 0.0029, 0.0011, 0.9991], ["Ga", 0.1751, 0.3346, 0.9985], ["Ga", 0.335, 0.663, 1.0], ["Ga", 0.3415, 0.1699, 0.0005], ["Ga", 0.5044, 0.506, 0.0025], ["Ga", 0.6761, 0.8345, 0.9979], ["Ga", 0.5035, 0.9966, 0.001], ["Ga", 0.6748, 0.3362, 0.9975], ["Ga", 0.8407, 0.6616, 0.9988], ["Ga", 0.8378, 0.1666, 0.9996], ["N", 0.1708, 0.673, 0.0124], ["N", 0.3411, 0.0043, 0.0146], ["N", 0.1714, 0.1665, 0.0124], ["N", 0.3336, 0.4992, 0.0149], ["N", 0.5058, 0.8295, 0.0125], ["N", 0.5089, 0.3373, 0.0127], ["N", 0.6778, 0.671, 0.0128], ["N", 0.8371, 0.001, 0.0133], ["N", 0.6711, 0.1685, 0.0121], ["N", 0.8346, 0.4969, 0.0143], ["N", 0.0032, 0.8342, 0.0123], ["N", 0.006, 0.3299, 0.0134], ["Ga", 0.1679, 0.6684, 0.0535], ["Ga", 0.334, 0.0004, 0.0543], ["Ga", 0.1671, 0.1669, 0.0532], ["Ga", 0.3325, 0.4995, 0.0544], ["Ga", 0.5012, 0.8324, 0.0533], ["Ga", 0.5017, 0.3336, 0.0535], ["Ga", 0.669, 0.6683, 0.0534], ["Ga", 0.8336, 0.9999, 0.0534], ["Ga", 0.6677, 0.1678, 0.0532], ["Ga", 0.8323, 0.4995, 0.0541], ["Ga", 0.0002, 0.8333, 0.0532], ["Ga", 0.001, 0.3319, 0.0538], ["N", 0.0, 0.5, 0.0671], ["N", 0.1667, 0.8333, 0.0671], ["N", 0.0, 0.0, 0.0671], ["N", 0.1667, 0.3333, 0.0671], ["N", 0.3333, 0.6667, 0.0671], ["N", 0.3333, 0.1667, 0.0671], ["N", 0.5, 0.5, 0.0671], ["N", 0.6667, 0.8333, 0.0671], ["N", 0.5, 0.0, 0.0671], ["N", 0.6667, 0.3333, 0.0671], ["N", 0.8333, 0.6667, 0.0671], ["N", 0.8333, 0.1667, 0.0671], ["Ga", 0.0, 0.5, 0.1077], ["Ga", 0.1667, 0.8333, 0.1077], ["Ga", 0.0, 0.0, 0.1077], ["Ga", 0.1667, 0.3333, 0.1077], ["Ga", 0.3333, 0.6667, 0.1077], ["Ga", 0.3333, 0.1667, 0.1077], ["Ga", 0.5, 0.5, 0.1077], ["Ga", 0.6667, 0.8333, 0.1077], ["Ga", 0.5, 0.0, 0.1077], ["Ga", 0.6667, 0.3333, 0.1077], ["Ga", 0.8333, 0.6667, 0.1077], ["Ga", 0.8333, 0.1667, 0.1077], ["N", 0.1667, 0.6667, 0.1209], ["N", 0.3333, 1.0, 0.1209], ["N", 0.1667, 0.1667, 0.1209], ["N", 0.3333, 0.5, 0.1209], ["N", 0.5, 0.8333, 0.1209], ["N", 0.5, 0.3333, 0.1209], ["N", 0.6667, 0.6667, 0.1209], ["N", 0.8333, 1.0, 0.1209], ["N", 0.6667, 0.1667, 0.1209], ["N", 0.8333, 0.5, 0.1209], ["N", 0.0, 0.8333, 0.1209], ["N", 1.0, 0.3333, 0.1209], ["Ga", 0.1667, 0.6667, 0.1615], ["Ga", 0.3333, 1.0, 0.1615], ["Ga", 0.1667, 0.1667, 0.1615], ["Ga", 0.3333, 0.5, 0.1615], ["Ga", 0.5, 0.8333, 0.1615], ["Ga", 0.5, 0.3333, 0.1615], ["Ga", 0.6667, 0.6667, 0.1615], ["Ga", 0.8333, 1.0, 0.1615], ["Ga", 0.6667, 0.1667, 0.1615], ["Ga", 0.8333, 0.5, 0.1615], ["Ga", 0.0, 0.8333, 0.1615], ["Ga", 1.0, 0.3333, 0.1615], ["N", 0.0, 0.5, 0.1748], ["N", 0.1667, 0.8333, 0.1748], ["N", 0.0, 0.0, 0.1748], ["N", 0.1667, 0.3333, 0.1748], ["N", 0.3333, 0.6667, 0.1748], ["N", 0.3333, 0.1667, 0.1748], ["N", 0.5, 0.5, 0.1748], ["N", 0.6667, 0.8333, 0.1748], ["N", 0.5, 0.0, 0.1748], ["N", 0.6667, 0.3333, 0.1748], ["N", 0.8333, 0.6667, 0.1748], ["N", 0.8333, 0.1667, 0.1748], ["Ga", 0.0, 0.5, 0.2153], ["Ga", 0.1667, 0.8333, 0.2153], ["Ga", 0.0, 0.0, 0.2153], ["Ga", 0.1667, 0.3333, 0.2153], ["Ga", 0.3333, 0.6667, 0.2153], ["Ga", 0.3333, 0.1667, 0.2153], ["Ga", 0.5, 0.5, 0.2153], ["Ga", 0.6667, 0.8333, 0.2153], ["Ga", 0.5, 0.0, 0.2153], ["Ga", 0.6667, 0.3333, 0.2153], ["Ga", 0.8333, 0.6667, 0.2153], ["Ga", 0.8333, 0.1667, 0.2153], ["N", 0.1667, 0.6667, 0.2286], ["N", 0.3333, 1.0, 0.2286], ["N", 0.1667, 0.1667, 0.2286], ["N", 0.3333, 0.5, 0.2286], ["N", 0.5, 0.8333, 0.2286], ["N", 0.5, 0.3333, 0.2286], ["N", 0.6667, 0.6667, 0.2286], ["N", 0.8333, 1.0, 0.2286], ["N", 0.6667, 0.1667, 0.2286], ["N", 0.8333, 0.5, 0.2286], ["N", 0.0, 0.8333, 0.2286], ["N", 1.0, 0.3333, 0.2286], ["H", 0.3333, 1.0, 0.2497], ["H", 0.1667, 0.1667, 0.2497], ["H", 0.3333, 0.5, 0.2497], ["H", 0.5, 0.8333, 0.2497], ["H", 0.6667, 0.6667, 0.2497], ["H", 0.6667, 0.1667, 0.2497], ["H", 0.8333, 0.5, 0.2497], ["H", 0.0, 0.8333, 0.2497], ["H", 1.0, 0.3333, 0.2497], ["Ca", 0.7368, 0.1672, 0.6984], ["O", 0.6179, 0.7665, 0.6168], ["Ca", 0.1776, 0.0669, 0.932], ["O", 0.0515, 0.7572, 0.7471], ["O", 0.3627, 0.593, 0.8429], ["Ca", 0.6225, 0.8847, 0.8457], ["O", 0.6354, 0.6907, 0.8309], ["O", 0.3158, 0.6337, 0.9619], ["Be", 0.1873, 0.4802, 0.8374], ["O", 0.0989, 0.4245, 0.8655], ["Ca", 0.0648, 0.1713, 0.8533], ["Ca", 0.3874, 0.7851, 0.696], ["O", 0.8342, 0.1265, 0.7919], ["Ca", 0.8635, 0.8023, 0.9362], ["Ca", 0.3893, 0.5837, 0.6409], ["Ca", 0.6438, 0.1381, 0.9367], ["Ca", 0.7685, 0.9964, 0.7511], ["O", 0.7123, 0.5708, 0.7169], ["O", 0.5749, 0.2457, 0.6946], ["O", 0.1434, 0.3439, 0.8173], ["O", 0.6111, 0.6516, 0.6621], ["O", 0.0472, 0.7213, 0.8424], ["Ca", 0.4926, 0.1617, 0.65], ["Ca", 0.0598, 0.161, 0.7855], ["O", 0.4162, 0.601, 0.7293], ["Be", 0.2794, 0.9096, 0.9087], ["O", 0.8644, 0.019, 0.9172], ["Ca", 0.6045, 0.4531, 0.6764], ["O", 0.8579, 0.9033, 0.6901], ["O", 0.9849, 0.4802, 0.9658], ["Be", 0.0126, 0.5988, 0.8233], ["O", 0.0842, 0.0223, 0.8243], ["Be", 0.3717, 0.3319, 0.6277], ["O", 0.7071, 0.8575, 0.9592], ["O", 0.4404, 0.1649, 0.8412], ["Ca", 0.4972, 0.7603, 0.9342], ["Ca", 0.3109, 0.4437, 0.8807], ["O", 0.082, 0.7107, 0.6822], ["O", 0.1299, 0.5615, 0.8133], ["O", 0.6792, 0.3208, 0.6239], ["Be", 0.5146, 0.0784, 0.8429], ["O", 0.4827, 0.4277, 0.8442], ["O", 0.3637, 0.1653, 0.9625], ["O", 0.8598, 0.6369, 0.9608], ["O", 0.3927, 0.0525, 0.9195], ["O", 0.8599, 0.7476, 0.7938], ["O", 0.9046, 0.4115, 0.7334], ["O", 0.2689, 0.2173, 0.8728], ["O", 0.273, 0.5466, 0.6827], ["O", 0.81, 0.1692, 0.6209], ["Be", 0.27, 0.2941, 0.6797], ["Be", 0.4894, 0.5681, 0.8394], ["Ca", 0.3619, 0.13, 0.7203], ["O", 0.9571, 0.9654, 0.7574], ["Ca", 0.3602, 0.3918, 0.7559], ["Be", 0.9649, 0.3172, 0.7436], ["O", 0.3874, 0.3147, 0.66], ["O", 0.8027, 0.6749, 0.6216], ["Be", 0.6735, 0.5984, 0.7456], ["Ca", 0.1623, 0.0508, 0.646], ["Ca", 0.6966, 0.5259, 0.8116], ["Ca", 0.5691, 0.695, 0.7868], ["Ca", 0.8917, 0.8274, 0.8372], ["O", 0.1185, 0.2077, 0.6718], ["O", 0.6026, 0.9169, 0.8939], ["Ca", 0.9776, 0.6449, 0.6393], ["Be", 0.846, 0.0166, 0.9501], ["Be", 0.7738, 0.9778, 0.8918], ["O", 0.1608, 0.8389, 0.6202], ["Ca", 0.9495, 0.7752, 0.7085], ["Ca", 0.8932, 0.3035, 0.8218], ["O", 0.8361, 0.981, 0.8625], ["Be", 0.8209, 0.3177, 0.6333], ["Be", 0.4012, 0.2729, 0.8534], ["Ca", 0.1103, 0.9158, 0.7826], ["Be", 0.6413, 0.6379, 0.6291], ["O", 0.1322, 0.8806, 0.9003], ["O", 0.3514, 0.1813, 0.6171], ["Be", 0.4488, 0.8825, 0.8859], ["O", 0.9129, 0.1844, 0.727], ["O", 0.8705, 0.33, 0.6658], ["Ca", 0.6818, 0.3634, 0.737], ["Be", 0.2827, 0.8254, 0.6341], ["O", 0.3166, 0.3484, 0.7099], ["Be", 0.1769, 0.4564, 0.7925], ["O", 0.9732, 0.4592, 0.6199], ["O", 0.326, 0.7263, 0.6198], ["O", 0.9414, 0.5175, 0.9182], ["O", 0.4276, 0.9252, 0.8559], ["O", 0.1638, 0.9882, 0.6908], ["Ca", 0.6478, 0.7529, 0.7049], ["Be", 0.3664, 0.019, 0.9532], ["Ca", 0.079, 0.6276, 0.8826], ["O", 0.3172, 0.7894, 0.9045], ["Ca", 0.1476, 0.6798, 0.9455], ["O", 0.986, 0.0012, 0.9607], ["Ca", 0.5064, 0.3716, 0.9413], ["O", 0.2381, 0.359, 0.6185], ["Be", 0.1891, 0.7822, 0.7358], ["O", 0.5962, 0.9293, 0.7169], ["O", 0.2996, 0.8997, 0.7176], ["O", 0.2425, 0.6865, 0.746], ["O", 0.4853, 0.9859, 0.9631], ["O", 0.5323, 0.1601, 0.7543], ["O", 0.5777, 0.8994, 0.7927], ["Ca", 0.42, 0.1587, 0.7922], ["Be", 0.3315, 0.496, 0.7058], ["Ca", 0.2214, 0.9779, 0.8552], ["O", 0.8733, 0.4871, 0.8098], ["O", 0.4878, 0.5215, 0.9656], ["O", 0.6957, 0.3511, 0.9573], ["Ca", 0.0384, 0.0891, 0.7106], ["O", 0.205, 0.8903, 0.9613], ["O", 0.5945, 0.4853, 0.7682], ["Be", 0.3226, 0.6141, 0.7517], ["O", 0.3403, 0.9115, 0.6614], ["Be", 0.6845, 0.0519, 0.8024], ["O", 0.8349, 0.1507, 0.9605], ["Ca", 0.0171, 0.5616, 0.7678], ["Ca", 0.0409, 0.4907, 0.693], ["Be", 0.3411, 0.4982, 0.9519], ["Ca", 0.0119, 0.3363, 0.9386], ["Ca", 0.3317, 0.7694, 0.816], ["O", 0.6539, 0.1145, 0.8285], ["Ca", 0.0261, 0.27, 0.6396], ["O", 0.7129, 0.7532, 0.7509], ["Ca", 0.4556, 0.9366, 0.7553], ["Be", 0.2149, 0.8803, 0.6862], ["O", 0.512, 0.4863, 0.6178], ["O", 0.3905, 0.5212, 0.9201], ["O", 0.2583, 0.1672, 0.7651], ["Ca", 0.8013, 0.8943, 0.6452], ["Be", 0.853, 0.8189, 0.7677], ["O", 0.3133, 0.9279, 0.7922], ["O", 0.3355, 0.5636, 0.7812], ["O", 0.1981, 0.3499, 0.9599], ["O", 0.9899, 0.0284, 0.6199], ["Be", 0.8646, 0.4966, 0.9489], ["O", 0.0832, 0.3799, 0.7658]]}, "structure_after_r2scan": {"lattice_angstrom": [[9.567, 5.524, 0.0], [-9.567, 5.524, 0.0], [0.0, 0.0, 48.248]], "sites_fractional": [["Ga", 0.991, 0.4917, 0.5825], ["Ga", 0.1555, 0.8294, 0.5819], ["Ga", 0.9923, 0.9986, 0.5821], ["Ga", 0.1742, 0.3371, 0.5819], ["Ga", 0.3265, 0.6777, 0.5828], ["Ga", 0.3304, 0.1668, 0.5804], ["Ga", 0.4987, 0.5002, 0.5806], ["Ga", 0.6602, 0.8269, 0.5816], ["Ga", 0.4992, 0.0014, 0.5739], ["Ga", 0.6617, 0.3324, 0.5854], ["Ga", 0.8223, 0.6647, 0.5836], ["Ga", 0.8307, 0.164, 0.5846], ["N", 0.1562, 0.6631, 0.5687], ["N", 0.3277, 0.9963, 0.5685], ["N", 0.163, 0.1653, 0.568], ["N", 0.3345, 0.5113, 0.5687], ["N", 0.4965, 0.8334, 0.5676], ["N", 0.4994, 0.3321, 0.5682], ["N", 0.6628, 0.6646, 0.567], ["N", 0.8245, 0.9981, 0.5687], ["N", 0.6671, 0.1697, 0.5689], ["N", 0.8263, 0.498, 0.5697], ["N", 0.9915, 0.8304, 0.5688], ["N", 0.9999, 0.3289, 0.5695], ["Ga", 0.1649, 0.6655, 0.5282], ["Ga", 0.3306, 0.9994, 0.527], ["Ga", 0.1654, 0.1665, 0.5279], ["Ga", 0.3336, 0.5018, 0.5282], ["Ga", 0.4998, 0.8311, 0.5269], ["Ga", 0.5013, 0.3338, 0.528], ["Ga", 0.667, 0.6662, 0.5275], ["Ga", 0.8322, 0.0003, 0.5284], ["Ga", 0.6699, 0.1701, 0.5277], ["Ga", 0.8321, 0.5003, 0.5289], ["Ga", 0.9978, 0.8324, 0.5283], ["Ga", 0.0003, 0.3326, 0.5287], ["N", 0.0, 0.5, 0.5144], ["N", 0.1667, 0.8333, 0.5144], ["N", 0.0, 0.0, 0.5144], ["N", 0.1667, 0.3333, 0.5144], ["N", 0.3333, 0.6667, 0.5144], ["N", 0.3333, 0.1667, 0.5144], ["N", 0.5, 0.5, 0.5144], ["N", 0.6667, 0.8333, 0.5144], ["N", 0.5, 0.0, 0.5144], ["N", 0.6667, 0.3333, 0.5144], ["N", 0.8333, 0.6667, 0.5144], ["N", 0.8333, 0.1667, 0.5144], ["Ga", 0.0, 0.5, 0.4739], ["Ga", 0.1667, 0.8333, 0.4739], ["Ga", 0.0, 0.0, 0.4739], ["Ga", 0.1667, 0.3333, 0.4739], ["Ga", 0.3333, 0.6667, 0.4739], ["Ga", 0.3333, 0.1667, 0.4739], ["Ga", 0.5, 0.5, 0.4739], ["Ga", 0.6667, 0.8333, 0.4739], ["Ga", 0.5, 0.0, 0.4739], ["Ga", 0.6667, 0.3333, 0.4739], ["Ga", 0.8333, 0.6667, 0.4739], ["Ga", 0.8333, 0.1667, 0.4739], ["N", 0.1667, 0.6667, 0.4606], ["N", 0.3333, 1.0, 0.4606], ["N", 0.1667, 0.1667, 0.4606], ["N", 0.3333, 0.5, 0.4606], ["N", 0.5, 0.8333, 0.4606], ["N", 0.5, 0.3333, 0.4606], ["N", 0.6667, 0.6667, 0.4606], ["N", 0.8333, 1.0, 0.4606], ["N", 0.6667, 0.1667, 0.4606], ["N", 0.8333, 0.5, 0.4606], ["N", 0.0, 0.8333, 0.4606], ["N", 1.0, 0.3333, 0.4606], ["Ga", 0.1667, 0.6667, 0.42], ["Ga", 0.3333, 1.0, 0.42], ["Ga", 0.1667, 0.1667, 0.42], ["Ga", 0.3333, 0.5, 0.42], ["Ga", 0.5, 0.8333, 0.42], ["Ga", 0.5, 0.3333, 0.42], ["Ga", 0.6667, 0.6667, 0.42], ["Ga", 0.8333, 1.0, 0.42], ["Ga", 0.6667, 0.1667, 0.42], ["Ga", 0.8333, 0.5, 0.42], ["Ga", 0.0, 0.8333, 0.42], ["Ga", 1.0, 0.3333, 0.42], ["N", 0.0, 0.5, 0.4068], ["N", 0.1667, 0.8333, 0.4068], ["N", 0.0, 0.0, 0.4068], ["N", 0.1667, 0.3333, 0.4068], ["N", 0.3333, 0.6667, 0.4068], ["N", 0.3333, 0.1667, 0.4068], ["N", 0.5, 0.5, 0.4068], ["N", 0.6667, 0.8333, 0.4068], ["N", 0.5, 0.0, 0.4068], ["N", 0.6667, 0.3333, 0.4068], ["N", 0.8333, 0.6667, 0.4068], ["N", 0.8333, 0.1667, 0.4068], ["Ga", 0.0, 0.5, 0.3662], ["Ga", 0.1667, 0.8333, 0.3662], ["Ga", 0.0, 0.0, 0.3662], ["Ga", 0.1667, 0.3333, 0.3662], ["Ga", 0.3333, 0.6667, 0.3662], ["Ga", 0.3333, 0.1667, 0.3662], ["Ga", 0.5, 0.5, 0.3662], ["Ga", 0.6667, 0.8333, 0.3662], ["Ga", 0.5, 0.0, 0.3662], ["Ga", 0.6667, 0.3333, 0.3662], ["Ga", 0.8333, 0.6667, 0.3662], ["Ga", 0.8333, 0.1667, 0.3662], ["N", 0.1667, 0.6667, 0.3529], ["N", 0.3333, 1.0, 0.3529], ["N", 0.1667, 0.1667, 0.3529], ["N", 0.3333, 0.5, 0.3529], ["N", 0.5, 0.8333, 0.3529], ["N", 0.5, 0.3333, 0.3529], ["N", 0.6667, 0.6667, 0.3529], ["N", 0.8333, 1.0, 0.3529], ["N", 0.6667, 0.1667, 0.3529], ["N", 0.8333, 0.5, 0.3529], ["N", 0.0, 0.8333, 0.3529], ["N", 1.0, 0.3333, 0.3529], ["H", 0.3333, 1.0, 0.3318], ["H", 0.1667, 0.1667, 0.3318], ["H", 0.3333, 0.5, 0.3318], ["H", 0.5, 0.8333, 0.3318], ["H", 0.6667, 0.6667, 0.3318], ["H", 0.6667, 0.1667, 0.3318], ["H", 0.8333, 0.5, 0.3318], ["H", 0.0, 0.8333, 0.3318], ["H", 1.0, 0.3333, 0.3318], ["Ga", 0.0011, 0.4956, 0.0034], ["Ga", 0.1739, 0.8448, 0.9985], ["Ga", 0.0026, 0.0046, 0.9985], ["Ga", 0.1737, 0.3349, 0.9977], ["Ga", 0.3372, 0.6634, 0.0006], ["Ga", 0.3423, 0.17, 0.9987], ["Ga", 0.5031, 0.5037, 0.0025], ["Ga", 0.6781, 0.8367, 0.9975], ["Ga", 0.5022, 0.997, 0.0006], ["Ga", 0.6749, 0.3339, 0.998], ["Ga", 0.8373, 0.6591, 0.9987], ["Ga", 0.8361, 0.1666, 0.0016], ["N", 0.171, 0.6729, 0.012], ["N", 0.3381, 0.0034, 0.0137], ["N", 0.1732, 0.168, 0.0115], ["N", 0.3325, 0.4974, 0.0148], ["N", 0.5071, 0.8312, 0.0123], ["N", 0.5079, 0.3349, 0.0125], ["N", 0.6759, 0.6704, 0.0125], ["N", 0.8378, 0.0003, 0.0138], ["N", 0.6682, 0.1667, 0.0131], ["N", 0.8342, 0.4965, 0.0146], ["N", 0.0022, 0.835, 0.0112], ["N", 0.0073, 0.3302, 0.0139], ["Ga", 0.1679, 0.6688, 0.0533], ["Ga", 0.3337, 0.0006, 0.0538], ["Ga", 0.1676, 0.1673, 0.0528], ["Ga", 0.332, 0.4988, 0.0543], ["Ga", 0.5017, 0.833, 0.0532], ["Ga", 0.5013, 0.3328, 0.0533], ["Ga", 0.6688, 0.6684, 0.0532], ["Ga", 0.8336, 0.9993, 0.0537], ["Ga", 0.6667, 0.1675, 0.0536], ["Ga", 0.8321, 0.4993, 0.0543], ["Ga", 0.0001, 0.8336, 0.0527], ["Ga", 0.0016, 0.3323, 0.054], ["N", 0.0, 0.5, 0.0671], ["N", 0.1667, 0.8333, 0.0671], ["N", 0.0, 0.0, 0.0671], ["N", 0.1667, 0.3333, 0.0671], ["N", 0.3333, 0.6667, 0.0671], ["N", 0.3333, 0.1667, 0.0671], ["N", 0.5, 0.5, 0.0671], ["N", 0.6667, 0.8333, 0.0671], ["N", 0.5, 0.0, 0.0671], ["N", 0.6667, 0.3333, 0.0671], ["N", 0.8333, 0.6667, 0.0671], ["N", 0.8333, 0.1667, 0.0671], ["Ga", 0.0, 0.5, 0.1077], ["Ga", 0.1667, 0.8333, 0.1077], ["Ga", 0.0, 0.0, 0.1077], ["Ga", 0.1667, 0.3333, 0.1077], ["Ga", 0.3333, 0.6667, 0.1077], ["Ga", 0.3333, 0.1667, 0.1077], ["Ga", 0.5, 0.5, 0.1077], ["Ga", 0.6667, 0.8333, 0.1077], ["Ga", 0.5, 0.0, 0.1077], ["Ga", 0.6667, 0.3333, 0.1077], ["Ga", 0.8333, 0.6667, 0.1077], ["Ga", 0.8333, 0.1667, 0.1077], ["N", 0.1667, 0.6667, 0.1209], ["N", 0.3333, 1.0, 0.1209], ["N", 0.1667, 0.1667, 0.1209], ["N", 0.3333, 0.5, 0.1209], ["N", 0.5, 0.8333, 0.1209], ["N", 0.5, 0.3333, 0.1209], ["N", 0.6667, 0.6667, 0.1209], ["N", 0.8333, 1.0, 0.1209], ["N", 0.6667, 0.1667, 0.1209], ["N", 0.8333, 0.5, 0.1209], ["N", 0.0, 0.8333, 0.1209], ["N", 1.0, 0.3333, 0.1209], ["Ga", 0.1667, 0.6667, 0.1615], ["Ga", 0.3333, 1.0, 0.1615], ["Ga", 0.1667, 0.1667, 0.1615], ["Ga", 0.3333, 0.5, 0.1615], ["Ga", 0.5, 0.8333, 0.1615], ["Ga", 0.5, 0.3333, 0.1615], ["Ga", 0.6667, 0.6667, 0.1615], ["Ga", 0.8333, 1.0, 0.1615], ["Ga", 0.6667, 0.1667, 0.1615], ["Ga", 0.8333, 0.5, 0.1615], ["Ga", 0.0, 0.8333, 0.1615], ["Ga", 1.0, 0.3333, 0.1615], ["N", 0.0, 0.5, 0.1748], ["N", 0.1667, 0.8333, 0.1748], ["N", 0.0, 0.0, 0.1748], ["N", 0.1667, 0.3333, 0.1748], ["N", 0.3333, 0.6667, 0.1748], ["N", 0.3333, 0.1667, 0.1748], ["N", 0.5, 0.5, 0.1748], ["N", 0.6667, 0.8333, 0.1748], ["N", 0.5, 0.0, 0.1748], ["N", 0.6667, 0.3333, 0.1748], ["N", 0.8333, 0.6667, 0.1748], ["N", 0.8333, 0.1667, 0.1748], ["Ga", 0.0, 0.5, 0.2153], ["Ga", 0.1667, 0.8333, 0.2153], ["Ga", 0.0, 0.0, 0.2153], ["Ga", 0.1667, 0.3333, 0.2153], ["Ga", 0.3333, 0.6667, 0.2153], ["Ga", 0.3333, 0.1667, 0.2153], ["Ga", 0.5, 0.5, 0.2153], ["Ga", 0.6667, 0.8333, 0.2153], ["Ga", 0.5, 0.0, 0.2153], ["Ga", 0.6667, 0.3333, 0.2153], ["Ga", 0.8333, 0.6667, 0.2153], ["Ga", 0.8333, 0.1667, 0.2153], ["N", 0.1667, 0.6667, 0.2286], ["N", 0.3333, 1.0, 0.2286], ["N", 0.1667, 0.1667, 0.2286], ["N", 0.3333, 0.5, 0.2286], ["N", 0.5, 0.8333, 0.2286], ["N", 0.5, 0.3333, 0.2286], ["N", 0.6667, 0.6667, 0.2286], ["N", 0.8333, 1.0, 0.2286], ["N", 0.6667, 0.1667, 0.2286], ["N", 0.8333, 0.5, 0.2286], ["N", 0.0, 0.8333, 0.2286], ["N", 1.0, 0.3333, 0.2286], ["H", 0.3333, 1.0, 0.2497], ["H", 0.1667, 0.1667, 0.2497], ["H", 0.3333, 0.5, 0.2497], ["H", 0.5, 0.8333, 0.2497], ["H", 0.6667, 0.6667, 0.2497], ["H", 0.6667, 0.1667, 0.2497], ["H", 0.8333, 0.5, 0.2497], ["H", 0.0, 0.8333, 0.2497], ["H", 1.0, 0.3333, 0.2497], ["Ca", 0.7127, 0.1749, 0.7006], ["O", 0.631, 0.7836, 0.6184], ["Ca", 0.1812, 0.1296, 0.931], ["O", 0.0191, 0.7529, 0.7469], ["O", 0.3384, 0.596, 0.8424], ["Ca", 0.5729, 0.8759, 0.8519], ["O", 0.607, 0.6918, 0.832], ["O", 0.3244, 0.6322, 0.9627], ["Be", 0.163, 0.4759, 0.8386], ["O", 0.0869, 0.4217, 0.8682], ["Ca", 0.0336, 0.177, 0.8569], ["Ca", 0.3543, 0.7734, 0.6969], ["O", 0.7845, 0.092, 0.7939], ["Ca", 0.9188, 0.8164, 0.9369], ["Ca", 0.3855, 0.5865, 0.6412], ["Ca", 0.6483, 0.1259, 0.9361], ["Ca", 0.7362, 0.9891, 0.7509], ["O", 0.6759, 0.5741, 0.7192], ["O", 0.5472, 0.2448, 0.6958], ["O", 0.1132, 0.3391, 0.8188], ["O", 0.5947, 0.6517, 0.6634], ["O", 0.0448, 0.7268, 0.8446], ["Ca", 0.474, 0.1598, 0.6509], ["Ca", 0.0215, 0.151, 0.7879], ["O", 0.3759, 0.592, 0.7264], ["Be", 0.2284, 0.8969, 0.9146], ["O", 0.8551, 0.073, 0.9176], ["Ca", 0.5917, 0.4573, 0.6758], ["O", 0.8291, 0.9152, 0.6921], ["O", 0.9813, 0.4731, 0.9663], ["Be", 0.9878, 0.5974, 0.826], ["O", 0.0534, 0.0275, 0.8268], ["Be", 0.3589, 0.3338, 0.6283], ["O", 0.7118, 0.8638, 0.9587], ["O", 0.4065, 0.1689, 0.8428], ["Ca", 0.5047, 0.7628, 0.9349], ["Ca", 0.2971, 0.45, 0.8824], ["O", 0.0565, 0.7103, 0.6854], ["O", 0.1014, 0.5573, 0.8155], ["O", 0.6639, 0.3015, 0.6236], ["Be", 0.4834, 0.0843, 0.8457], ["O", 0.4536, 0.4309, 0.8488], ["O", 0.3621, 0.1639, 0.9598], ["O", 0.8516, 0.6283, 0.961], ["O", 0.3846, 0.0272, 0.9162], ["O", 0.8352, 0.743, 0.7947], ["O", 0.8498, 0.3987, 0.7356], ["O", 0.2423, 0.2189, 0.8778], ["O", 0.2298, 0.5222, 0.6793], ["O", 0.8235, 0.173, 0.6231], ["Be", 0.2407, 0.2828, 0.6788], ["Be", 0.4651, 0.5707, 0.8415], ["Ca", 0.3294, 0.1197, 0.7209], ["O", 0.919, 0.9549, 0.7579], ["Ca", 0.3276, 0.3833, 0.7549], ["Be", 0.9109, 0.3091, 0.7474], ["O", 0.3692, 0.3173, 0.6611], ["O", 0.7883, 0.6547, 0.622], ["Be", 0.6331, 0.5985, 0.7482], ["Ca", 0.145, 0.0434, 0.6457], ["Ca", 0.6671, 0.529, 0.8127], ["Ca", 0.5032, 0.6822, 0.7898], ["Ca", 0.8533, 0.8391, 0.837], ["O", 0.0902, 0.1931, 0.6696], ["O", 0.5807, 0.9374, 0.8994], ["Ca", 0.9648, 0.6425, 0.6409], ["Be", 0.8422, 0.0231, 0.9505], ["Be", 0.7511, 0.9988, 0.8941], ["O", 0.1494, 0.8311, 0.6203], ["Ca", 0.9208, 0.7846, 0.7092], ["Ca", 0.8552, 0.2943, 0.8171], ["O", 0.7984, 0.9798, 0.865], ["Be", 0.809, 0.3142, 0.6341], ["Be", 0.3713, 0.2744, 0.8567], ["Ca", 0.073, 0.9094, 0.7821], ["Be", 0.6448, 0.653, 0.6307], ["O", 0.1015, 0.912, 0.906], ["O", 0.3392, 0.1827, 0.6181], ["Be", 0.4116, 0.9215, 0.8948], ["O", 0.8869, 0.1878, 0.7292], ["O", 0.8511, 0.3383, 0.6674], ["Ca", 0.6354, 0.3612, 0.7382], ["Be", 0.2717, 0.823, 0.6345], ["O", 0.2694, 0.3311, 0.7099], ["Be", 0.1284, 0.4485, 0.7941], ["O", 0.961, 0.4608, 0.6201], ["O", 0.3266, 0.7322, 0.6203], ["O", 0.927, 0.5036, 0.9191], ["O", 0.3976, 0.9396, 0.8611], ["O", 0.1396, 0.9853, 0.6919], ["Ca", 0.6205, 0.7522, 0.7052], ["Be", 0.3617, 0.016, 0.9513], ["Ca", 0.0573, 0.6049, 0.8833], ["O", 0.2608, 0.776, 0.9057], ["Ca", 0.1525, 0.6635, 0.9468], ["O", 0.9886, 0.0176, 0.9597], ["Ca", 0.53, 0.3837, 0.9406], ["O", 0.2283, 0.3615, 0.619], ["Be", 0.1434, 0.7595, 0.7326], ["O", 0.5614, 0.9261, 0.7182], ["O", 0.2702, 0.888, 0.7196], ["O", 0.1653, 0.632, 0.737], ["O", 0.4805, 0.9864, 0.9628], ["O", 0.4921, 0.1575, 0.7565], ["O", 0.5172, 0.8837, 0.7978], ["Ca", 0.3762, 0.1535, 0.7943], ["Be", 0.2914, 0.4809, 0.7036], ["Ca", 0.1898, 0.9817, 0.8603], ["O", 0.8438, 0.4911, 0.8138], ["O", 0.4809, 0.5065, 0.9658], ["O", 0.6967, 0.3449, 0.9584], ["Ca", 0.0161, 0.0987, 0.7112], ["O", 0.199, 0.879, 0.959], ["O", 0.5542, 0.4807, 0.7701], ["Be", 0.2681, 0.5906, 0.7474], ["O", 0.3164, 0.9057, 0.6629], ["Be", 0.6376, 0.0321, 0.8056], ["O", 0.8277, 0.1498, 0.9639], ["Ca", 0.9695, 0.5591, 0.7694], ["Ca", 0.0111, 0.4938, 0.6988], ["Be", 0.3429, 0.4964, 0.9515], ["Ca", 0.9895, 0.3201, 0.9376], ["Ca", 0.2824, 0.7812, 0.823], ["O", 0.6178, 0.1128, 0.8301], ["Ca", 0.0419, 0.3254, 0.6442], ["O", 0.6647, 0.7485, 0.7552], ["Ca", 0.4202, 0.9355, 0.7578], ["Be", 0.1884, 0.8752, 0.6876], ["O", 0.5025, 0.4896, 0.6189], ["O", 0.3979, 0.5313, 0.9201], ["O", 0.2175, 0.1613, 0.7659], ["Ca", 0.8, 0.9542, 0.6456], ["Be", 0.8115, 0.8121, 0.7699], ["O", 0.2729, 0.9219, 0.7927], ["O", 0.2734, 0.5373, 0.7767], ["O", 0.1919, 0.3456, 0.958], ["O", 0.9732, 0.9949, 0.6191], ["Be", 0.8598, 0.4889, 0.95], ["O", 0.9978, 0.3619, 0.7741]]}, "definitions": "The barrier for holes is the channel's valence edge less the insulator's, and that for electrons is the insulator's conduction edge less the channel's. By our own rule, the glass's valence edge passes over one filled level for every 20 anions, which in oxides usually puts it 0.2 to 0.7 eV under the highest, and with nitrogen can put it further. Its conduction edge passes over up to as many empty levels that are spread over fewer than ten atoms.", "run_times": ["r²SCAN and HSE06 on the channel's crystal (4 atoms): 11 s on 16 vCPUs (Intel Xeon).", "melt, quench and vibrations of the glass with PET-MAD, 6 runs (126 atoms): 2,873 to 4,434 s each on 4 vCPUs (AMD EPYC).", "r²SCAN relaxation of the glass in the DFT code, 6 runs (126 atoms): 297 to 685 s each on 16 vCPUs (Intel Xeon).", "levels of the glass in the DFT code, once with HSE06 and twice with dielectric-dependent PBE0, 6 runs (126 atoms): 255 to 727 s each on 16 vCPUs (Intel Xeon).", "melt and quench of the insulator on the channel with PET-MAD, 10 runs (307 atoms): 1,385 to 1,849 s each on 16 vCPUs (AMD EPYC).", "r²SCAN relaxation of the stack in the DFT code, 10 runs (397 atoms): 502 to 1,401 s each on 16 vCPUs (Intel Xeon)."]}